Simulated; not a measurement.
{"formula": "C4H9CuNO3", "space_group": "P2_1/c", "property": "effective masses", "method": {"name": "r²SCAN+rVV10 without spin–orbit coupling or phonons, as the bare bands' conductivity masses, averaged over each edge's carriers at 300 K", "program": "The DFT code and BoltzTraP2 26.3.1"}, "notes": ["The layers lie in the bc plane.", "A carrier's mass is the harmonic mean over directions.", "The distance to the next band is the least at one k-point, among the states within 0.1 eV of the edge.", "The moments are held in their order, which a real crystal may have lost at 300 K. Another order, even of nearly the same energy, can halve or double a heavy mass.", "Values are capped at 50 mₑ. A heavier mass is only rough, and the interpolation's noise can make it far too light.", "Coordinates of k are in the reciprocal axes of the conventional cell.", "The remaining notes are on the crystal's structure and ground state.", "r²SCAN binds monovalent Cu in oxides too weakly against divalent Cu and the metal, by about 0.1 eV for each Cu atom in our test against measurement. So it makes Cu₂O unstable against CuO and Cu, though the real one is stable.", "Without a U, the gap in r²SCAN+rVV10 of a compound with moments on an open d shell can be several times too narrow.", "r²SCAN+rVV10 can choose the wrong magnetic order, or give one to a crystal that really has none."], "caution": "Some of these results are doubtful; see the notes after them.", "structure": {"cell": {"a": 8.288, "b": 8.62, "c": 8.318, "beta": 99.54}, "sites": [["N", "4e", 0.1843, 0.1136, 0.3506], ["H", "4e", 0.1589, 0.2288, 0.3616], ["H", "4e", 0.1648, 0.0644, 0.4581], ["H", "4e", 0.26, 0.6954, 0.0579], ["H", "4e", 0.3411, 0.2291, 0.6495], ["H", "4e", 0.3445, 0.5696, 0.5468], ["H", "4e", 0.3507, 0.0872, 0.9114], ["H", "4e", 0.3812, 0.5333, 0.8386], ["H", "4e", 0.438, 0.149, 0.4283], ["H", "4e", 0.4818, 0.6543, 0.3339], ["Cu", "4e", 0.0151, 0.027, 0.1787], ["C", "4e", 0.1877, 0.6714, 0.1558], ["C", "4e", 0.3061, 0.0518, 0.0233], ["C", "4e", 0.3557, 0.0911, 0.3297], ["C", "4e", 0.3861, 0.1513, 0.1659], ["O", "4e", 0.1348, 0.0651, -0.001], ["O", "4e", 0.1427, 0.5302, 0.1651], ["O", "4e", 0.1551, 0.722, 0.745]], "relaxed_in": "r²SCAN+rVV10", "starting_structure": "a measured one from the Crystallography Open Database"}, "values": {"electron_mass_mₑ": "over 50", "electron_masses_by_direction_mₑ": {"at 3° from c": 22, "at 3° from the normal to the bc plane": "over 50", "along b": "over 50"}, "electron_mass_within_layers_mₑ": 43, "electron_density_of_states_mass_mₑ": 25, "effective_density_of_conduction_states_at_300_K_per_cm3": 3.1e+21, "conduction_bottom_at": "near k = (0.33, 0, −0.44)", "distance_to_the_next_conduction_band_of_its_spin_eV": 0.0, "hole_mass_mₑ": 46, "hole_masses_by_direction_mₑ": {"at 2° from c": 19, "at 2° from the normal to the bc plane": "over 50", "along b": "over 50"}, "hole_mass_within_layers_mₑ": 35, "hole_density_of_states_mass_mₑ": 16, "effective_density_of_valence_states_at_300_K_per_cm3": 1.6e+21, "valence_top_at": "Γ", "distance_to_the_next_valence_band_of_its_spin_eV": 0.0}, "ground_state": {"method": "r²SCAN+rVV10", "program": "dft", "energy_above_hull_meV_per_atom": 170, "magnetic_order": "antiferromagnetic"}, "notes_on_the_results": {"notes": ["Electrons, whose edge lies at a point near k = (0.33, 0, −0.44): 21.6 mₑ at 3° from c, 120 at 3° from the normal to the bc plane and 1300 along b, with a harmonic mean of 55. Within the layers the mass runs from 21.7 mₑ along c to 1300 along b, with a harmonic mean of 42.7, or 30.2 with the heavier counted as 50. Their density-of-states mass, with all bands and valleys, is 24.6 mₑ. At the edge's own wavevector, the next band of its spin lies 0.02 eV higher. Among the states within 0.1 eV of the edge, that vertical distance falls to zero.", "Holes, whose edge lies at Γ: 18.9 mₑ at 2° from c, 140 at 2° from the normal to the bc plane and 200 along b, with a harmonic mean of 46.1. Within the layers the mass runs from 19.0 mₑ along c to 200 along b, with a harmonic mean of 34.7, or 27.5 with the heavier counted as 50. Their density-of-states mass, with all bands and valleys, is 15.9 mₑ. At the edge's own wavevector, the next band of its spin lies 0.11 eV lower. Among the states within 0.1 eV of the edge, that vertical distance falls to zero.", "The gap of these bands, 1.83 eV, is well under HSE06's, 4.12, but HSE06 can overstate the gaps of such compounds, so either may be the nearer."], "on_the_method": {"known_error": "We have no test on magnets or on bands as narrow as its electrons' and holes', whose masses depend strongly on the functional, and whose real carriers often hop as small polarons."}}, "run_times": {"this_property": ["r²SCAN+rVV10 single point with band energies, 5 runs (72 atoms, 72 k-points, spin-polarised): from 73 s (bands at 1 k-point) to 7.6 min (bands at 320 k-points) on 16 vCPUs (AMD EPYC), summing to 20 min.", "BoltzTraP2, band interpolation and Boltzmann transport (72 atoms, 12 bands, 66 irreducible k-points): 4 s on 4 vCPUs (Intel Xeon).", "Together these used 5.3 vCPU-hours."]}}